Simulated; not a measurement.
{"formula": "Cu2NiO3", "space_group": "Pmmn", "property": "refractive index and optical absorption", "method": {"name": "r²SCAN+U by independent particles, moved to HSE06's gap, without excitons, local fields, phonons or spin–orbit coupling", "program": "dft", "known_error": "We have no test on magnets, and in our tests on 54 other crystals with direct gaps over 1.2 eV, it missed the refractive index measured below the gap by 3% on average."}, "notes": ["The onsets share the error of HSE06's gap. In our tests on 44 magnetic insulators of 3d metals, HSE06 missed the measured gap, mostly an edge of absorption, by 0.7 eV on average, and was usually too wide.", "The remaining notes are on the crystal's structure and ground state.", "r²SCAN binds monovalent Cu in oxides too weakly against divalent Cu and the metal, by about 0.1 eV for each Cu atom in our test against measurement. So it makes Cu₂O unstable against CuO and Cu, though the real one is stable.", "r²SCAN+U can choose the wrong magnetic order, or give one to a crystal that really has none."], "caution": "Some of these results are doubtful; see the notes after them.", "values": {"refractive_index_at_long_wavelengths": 2.52, "electronic_permittivity": 6.35, "refractive_index_at_589_nm": 2.73, "refractive_index_at_589_nm_by_polarisation": {"along a": 3.26, "along b": 2.54, "along c": 2.31}, "birefringence_at_long_wavelengths": 0.699, "birefringence_at_589_nm": 0.946, "abbe_number": 8.4, "onset_of_direct_absorption_at_1_per_μm_eV": 3.42, "onset_above_band_gap_eV": 0.2, "onset_of_direct_absorption_at_10_per_μm_eV": 3.47, "direct_absorption_at_589_nm_per_μm": 0, "efficiency_of_an_ideal_solar_cell_0.5_μm_thick_by_direct_absorption_percent": 1.5}, "structure": {"origin_choice": 2, "cell": {"a": 3.996, "b": 9.349, "c": 3.156}, "sites": [["Cu", "4e", 0.25, 0.5869, 0.1702], ["Ni", "2a", 0.25, 0.25, 0.3694], ["O", "2b", 0.25, 0.75, 0.5337], ["O", "4e", 0.25, 0.0969, 0.8837]], "relaxed_in": "r²SCAN+U (U = 2.4 eV on Ni)", "starting_structure": "a calculated one from the Open Quantum Materials Database"}, "ground_state": {"method": "r²SCAN+U", "program": "dft", "energy_above_hull_meV_per_atom": 47, "magnetic_order": "antiferromagnetic"}, "notes_on_the_results": {"notes": ["Every transition is moved up by 2.12 eV, which makes the least direct gap 3.42 eV, as in HSE06. The band gap in HSE06 is 3.23 eV, and without phonons nothing is absorbed between the two.", "The transition across r²SCAN+U's least direct gap is weak: its Kane energy 2|p|²/m is 0.09 eV, as a mean over polarisations (0.23 along a, 0.03 along b and 0.01 along c). That is summed over the 2 transitions within about 0.03 eV of the lowest. The first transition at that point whose mean Kane energy is 1 eV or more lies 0.22 eV higher. But absorption is strong just above that gap, so the transition across the least direct gap doesn't describe the edge.", "Some polarisation reaches 1 per μm at 3.42 eV, and at 3.53 eV all of them do, a spread of 0.10 eV. By axis, it is first reached at 3.42 eV along a, 3.46 eV along b and 3.50 eV along c.", "Up to 10 eV, the mean ε₂, smoothed, has peaks of 17 at 3.8 eV and 3.5 at 6.8 eV.", "The shift exceeds the gap that it corrects, so the strength of the absorption near the edge is uncertain. Where that absorption is strong, the index is uncertain too, even at long wavelengths. In a magnet one shift for all transitions is crude, and those within an ion's own shell, which colour many such crystals, are missing. Its magnetic order, with its orbitals, has less symmetry than the given structure, and so adds to any difference between polarisations. Domains, or warmth, would average that part out.", "The order of its spins splits polarisations that the given structure makes alike, so the spread of the onsets is unsure, and the birefringence may owe something to that order.", "The remaining notes are on the crystal's structure and ground state.", "The crystal has moments on Cu, which has no U, and in our tests on such compounds the gap in r²SCAN+U was typically a third of HSE06's."]}, "run_times": {"this_property": ["HSE06 single point with band energies (24 atoms, 32 k-points, bands at 5 k-points, spin-polarised): 5.0 min on 16 vCPUs (AMD EPYC).", "r²SCAN+U single point with independent-particle optics, 2 runs (24 atoms, 160 k-points, spin-polarised): 39 s (1 k-point for the optics, 50 empty bands) and 20 min (78 empty bands) on 16 vCPUs (AMD EPYC).", "Together these used 6.7 vCPU-hours."]}}